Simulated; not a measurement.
{"formula": "Sr2CrTaO6", "space_group": "Fm-3m", "property": "magnetic ordering temperature, exchange couplings and magnons", "method": {"name": "r²SCAN+U (U = 1 eV on Cr) fit to collinear orders' energies, with a classical Monte Carlo", "program": "The DFT code and UppASD 6.0.2", "known_error": "On oxides and fluorides with a U it was mostly too low, and came within a quarter of the measured ordering temperature for 7 of 9 in our first test but only 1 of 11 in a second, where it gave 0.1 to 2 times the measured one, and it was far too high for a ferromagnetic iodide."}, "notes": ["These values belong to the calculated collinear order, which may well not be the real one, and another order would have others.", "The couplings are from the energies of collinear orders, with the relaxed crystal held. 10 runs were made, in cells of up to 40 atoms. The k-meshes have 16 to 36 points.", "The model leaves out anisotropy, which can hold a collinear order against a small gain.", "The Curie–Weiss temperature is much rougher than an ordering temperature, and can have the wrong sign where couplings compete.", "A coupling's neighbours are the number of such pairs that an atom of its first site has, on average.", "With the same couplings, quantum spins S would have mean-field and Curie–Weiss temperatures (S + 1)/S times as large as these classical ones.", "With a U the couplings and magnons may still be too strong. Classical spins order too low, which can hide that in the temperature.", "The values leave out spin–orbit coupling.", "The remaining notes are on the crystal's structure and ground state.", "In our tests on oxides, the gap in r²SCAN with a U missed measured ones by 0.5 eV on average, and was about as often too wide as too narrow.", "r²SCAN+U can choose the wrong magnetic order, or give one to a crystal that really has none."], "caution": "Some of these results are doubtful; see the notes after them.", "structure": {"cell": {"a": 7.895}, "sites": [["Sr", "8c", 0.25, 0.25, 0.25], ["Cr", "4a", 0, 0, 0], ["Ta", "4b", 0.5, 0.5, 0.5], ["O", "24e", 0.25, 0, 0]], "relaxed_in": "r²SCAN+U (U = 1 eV on Cr)", "starting_structure": "a calculated one from the Materials Project"}, "values": {"neel_temperature_K": null, "mean_field_temperature_K": null, "curie_weiss_temperature_K": -150, "model_keeps_the_order": false, "magnon_bandwidth_meV": null, "mean_spins_with_what_they_induce_μB": {"Cr": 3.0}, "chief_couplings": [{"pair": "Cr–Cr", "distance_Å": 5.58, "neighbours": 12, "spins": "67% opposed", "J_meV": -3.02}, {"pair": "Cr–Cr", "distance_Å": 7.9, "neighbours": 6, "spins": "parallel", "J_meV": -0.42}]}, "ground_state": {"method": "r²SCAN+U", "program": "dft", "energy_above_hull_meV_per_atom": 0, "magnetic_order": "antiferromagnetic"}, "notes_on_the_results": {"notes": ["They are fitted to E = −Σ J e·e over pairs of unit vectors, so a positive J favours parallel spins. There are 2 couplings, out to 7.9 Å, which take in those of longer bonds. The fit misses the energies by 0.16 meV per spin, where those energies span 25 meV per spin. One of the orders lies 1.1 meV per spin below the calculated order.", "All of one atom's couplings add up to: Cr +9.54 meV. In such a sum each counts as positive where it favours this order. In the model, parallel spins lie 24 meV per spin above this order, with the structure held.", "Cooled in UppASD, the model ends in another collinear order, 0.84 meV per spin below this order. That gain is 15.0% of the cooled state's energy. In that state the Cr–Cr pairs at 5.58 Å that are opposed in this order have a mean cosine of −0.50, and the Cr–Cr pairs at 5.58 Å that are parallel in this order have a mean cosine of 0.00.", "In a classical Monte Carlo (UppASD) the cooled state orders at 16 K, against 43 K in mean field. Since that state isn't the collinear order that was calculated, neither of its temperatures is given as a value."]}, "run_times": {"this_property": ["r²SCAN+U single point, 8 runs (spin-polarised): from 20 s (20 atoms, 32 k-points) to 74 s (40 atoms, 16 k-points) on 4 vCPUs (Intel Xeon), summing to 5.0 min.", "r²SCAN+U single point, 2 runs (40 atoms, 16 k-points, spin-polarised): 12 to 33 s each on 16 vCPUs (AMD EPYC).", "UppASD, classical Heisenberg Monte Carlo temperature scan with the model's ground state (2 spins and 18 couplings per cell, supercells of some thousands of spins): 29 s on 16 vCPUs (AMD EPYC).", "Together these used 40 vCPU-minutes."]}}